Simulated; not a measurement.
{"formula": "Mg2Ir3Sn2", "space_group": "R-3m", "property": "optical response and colour of a metal", "method": {"name": "r²SCAN", "program": "dft", "known_error": "In our tests on 21 metals, its reflectance near 633 nm missed the measured one by 4 percentage points in the median, but by 19 to 28 in copper, TiN and AuAl₂, and in an earlier test by 38 in VN."}, "notes": ["The spectrum is that of independent particles, without local fields or spin–orbit coupling. The free electrons' damping isn't calculated, but taken as 0.1 eV. The transitions between bands are smeared by 0.1 eV, and their lifetimes, which would smooth peaks and dips, are left out.", "A reflectance is a flat surface's at normal incidence, and the colour is that of its mirror reflection in daylight. They and ε are means over polarisations. The film is free-standing and has that mean ε, and the sunlight is AM1.5G. The sphere is far smaller than the wavelength, and a value for a range is a mean over photon energy.", "The lowest plasmon is taken as the first energy at which ε₁ rises through zero with an ε₂ under 2, or under 5 if that zero is sharp. The strongest peak of energy loss can lie far higher. Over 8 eV ε₁ often grazes zero, so the plasmon can be many eV wide, and another zero could have counted. Its energy hasn't been tested against measurement."], "values": {"unscreened_plasma_energy_of_free_electrons_eV": 4.77, "least_unscreened_plasma_energy_over_polarisations_eV": 2.69, "polarisation_of_plasmon_and_onset": "across c", "lowest_plasmon_eV": 18.72, "interband_onset_eV": null, "reflectance_percent": {"450 nm": 46, "550 nm": 55, "633 nm": 55, "650 nm": 55}, "permittivity_at_633_nm": {"ε1": 0.89, "ε2": 18}, "interband_ε2": {"0.5 eV": 48, "0.75 eV": 29, "1 eV": 15, "1.25 eV": 14, "1.5 eV": 20, "2 eV": 18, "3 eV": 8.6, "5 eV": 6.9}, "colour_CIELAB": {"L*": 78, "a*": -2, "b*": 8, "C*": 8}, "sunlight_absorbed_by_an_opaque_piece_percent": 44, "daylight_through_a_10_nm_film_percent": 27, "width_of_hyperbolic_range_eV": 0.0, "absorption_of_a_small_sphere_in_water_um2_per_um3": {"400 to 700 nm": 20, "700 to 1350 nm": 5.6}, "mean_interband_ε2_from_800_to_2500_nm": 23}, "structure": {"cell": {"a": 4.511, "c": 21.096}, "sites": [["Mg", "6c", 0, 0, 0.1317], ["Ir", "3a", 0, 0, 0], ["Ir", "6c", 0, 0, 0.2606], ["Sn", "6c", 0, 0, 0.3913]], "relaxed_in": "r²SCAN", "starting_structure": "a calculated one from the Alexandria database"}, "ground_state": {"method": "r²SCAN", "program": "dft", "energy_above_hull_meV_per_atom": 47, "magnetic_order": "none"}, "notes_on_the_results": {"notes": ["The free electrons' plasma energy is 4.77 eV (5.5 across c and 2.7 along c). The plasmon is given for light polarised across c, where the crystal conducts best. That polarisation's ε₁ first rises through zero at 3.18 eV, but with an ε₂ of 7.3 that is too damped to count as a plasmon. The lowest zero that is sharp, or has little loss, is the plasmon at 18.72 eV.", "Up to 8 eV, the mean ε₂ of the transitions between bands has local peaks of 21 at 1.6 eV and 9.6 at 4.2 eV. For light polarised across c, the ε₂ of the transitions between bands is already over 1 at 0.3 eV, the lowest energy that is looked at, so no onset is given. A clear window, in which it stays under 1 just above the plasmon, is looked for only where the plasmon lies under 5 eV.", "At 633 nm, by axis, ε is −4.3 + 16i across c and 11 + 24i along c. Depending on the polarisation, it reflects 56% across c and 52% along c, a contrast of 4 points.", "The absorption of a small sphere of it in water has no strong, clear peak between 0.5 and 5 eV, but rises to 55 μm² per μm³ by 5 eV. The sphere's plasmon needs ε₁ near −3.5 and a small ε₂.", "From 0.74 eV to 2.25 eV, ε₁ is negative for one polarisation and positive for another, and that is the widest of several such stretches. But to count as hyperbolic it has to be larger in size than ε₂ in both, and no such range is 0.05 eV wide. Within that stretch it comes nearest at 1.09 eV, where ε is −18 + 19i across c and 10 + 11i along c."]}, "run_times": {"this_property": ["r²SCAN single point with independent-particle optics (7 atoms, 500 k-points, 103 bands, k·p interpolation between the k-points): 62 s on 4 vCPUs (AMD EPYC)."]}}